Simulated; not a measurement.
{"formula": "EuLuPd2", "space_group": "P4/mmm", "property": "magnetic ground state among collinear orders", "method": {"name": "r²SCAN", "program": "dft", "known_error": "On compounds whose moments are Eu's in our tests, it told rightly whether a magnet has a net moment or is an antiferromagnet in 40 of 65, gave a net moment to 25 of the 51 antiferromagnets, and gave moments to all 6 that have no magnetic order. Its competing phases and elements may have used any of our builds. Put on one zero, their energies agreed within 0.13 meV per atom in nine of ten, but about one magnetic run in fifty ended in another state."}, "notes": ["The moments are spins alone, and a site's is that within a sphere whose radius is about 0.4 of its atom's shortest bond.", "The polarisation is averaged over about 0.1 eV.", "Eu's filled 4f levels lie too high, and can add states of one spin at the Fermi level, so the polarisation may be far too large.", "r²SCAN puts Eu's filled 4f levels too high, which narrows the gap of a compound of divalent Eu or closes it, and its volume can be 5% too small.", "r²SCAN can choose the wrong magnetic order in a metal."], "caution": "Some of these results are doubtful; see the notes after them.", "values": {"magnetic_order": "ferromagnetic", "kind_of_order_is_decided_in_this_method": true, "net_moment_μB_per_formula_unit": 7.17, "magnetisation_T": 0.96, "site_moments_μB": {"Eu": 6.85}, "spin_polarisation_at_fermi_level_percent": 28, "list_of_orders": [{"order": "parallel spins", "energy_meV_per_magnetic_atom": 0}, {"order": "spins opposed in 1/4 of the Eu–Eu pairs at 3.48 Å, half at 4.92 Å and none at 7.20 Å", "energy_meV_per_magnetic_atom": 8.1}, {"order": "spins opposed in none of the Eu–Eu pairs at 3.48 Å, none at 4.92 Å and all at 7.20 Å", "energy_meV_per_magnetic_atom": 10.6}, {"order": "spins opposed in half of the Eu–Eu pairs at 3.48 Å, all at 4.92 Å and none at 7.20 Å", "energy_meV_per_magnetic_atom": 13.6}, {"order": "spins opposed in all of the Eu–Eu pairs at 3.48 Å, none at 4.92 Å and all at 7.20 Å", "energy_meV_per_magnetic_atom": 30}]}, "structure": {"cell": {"a": 3.478, "c": 7.185}, "sites": [["Eu", "1a", 0, 0, 0], ["Lu", "1b", 0, 0, 0.5], ["Pd", "2h", 0.5, 0.5, 0.2853]], "relaxed_in": "r²SCAN", "starting_structure": "a calculated one from the Alexandria database"}, "ground_state": {"method": "r²SCAN", "program": "dft", "energy_above_hull_meV_per_atom": 6}, "notes_on_the_results": {"notes": ["By their coarse meshes of k-points, the list's energies can be several meV off.", "This is the lowest state found from eight collinear starts. The list's distances and energies, per Eu, are from rougher runs with fewer k-points, on the structure relaxed from parallel spins. With the two compared states relaxed and with the full k-points, the best other state of short period (spins opposed in none of the pairs at 3.48 Å, none at 4.92 Å and all at 7.20 Å) lies 9.6 meV per Eu higher. An order that turns over less often, as with two layers up and two down, or unevenly, as with one spin in four, lies closer to parallel spins, at +5.6 meV per Eu with the full k-points, but isn't counted as the best other state. The list leaves out further states, from +16.5 up."]}}